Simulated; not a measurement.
{"guest": "F", "face": "Mo(321)", "about": "F in place of Mo, from the face inwards. That bears on whether it gathers at the face of a growing film of Mo, or is buried in it. The face was cut from the crystal with a = 3.15 Å. It has narrow (110) terraces, between close-packed steps.", "method": "Plane-wave PAW DFT in VASP 6.6.1, with its usual datasets at 450 eV. rev-vdW-DF2 made the structures, from the proposals of the learned potential PET-MAD. RPBE, BEEF-vdW and r²SCAN+rVV10 are single points on those, with all lengths scaled to each one's own lattice. The face is an ideal one, in a small cell with no other defect, and energies are electronic unless they say otherwise. The slab is Mo39, 9.9 Å thick with its lowest 12 atoms held, in a cell of 0.56 nm² by 23.6 Å. Its k-mesh is 3×3 for structures and 4×5 shifted for energies, which are extrapolated from a Gaussian smearing of 0.2 eV, and have a dipole correction. The slab's runs have no spin, and each state was tested for a magnet from one start in rev-vdW-DF2. Against rev-vdW-DF2's, lengths are +0.9% in RPBE, +0.6% in BEEF-vdW, +0.0% in r²SCAN+rVV10. The guest is counted from HF less ½ H2, in the gas, and the atom that it replaces from solid Mo.", "search": "One Mo atom was replaced in each of 4 of its planes. At each site, PET-MAD relaxed 32 starts up to 1.5 Å off the site, and DFT the lowest one or two that stayed within 2.4 Å of it and left the other atoms on theirs. Any structure in which whole planes of the film had slid was set aside, even if lower, since these values are for the unfaulted film. The guest may be lower between the atoms, on top of the face, or where a neighbour has filled the site, none of which is sought here, and nor is any barrier.", "known_errors": ["Our check against measurements, mostly quoted ones, had only lone atoms in pure metals, with no halogen and only two on a lattice site. It added the interstitials' zero-point energies. For the deepest H's energy against the enthalpy of solution in the bulk, in 14 cases (H), rev-vdW-DF2 was off by a mean 0.11 eV (24% of their mean size), and by 21% in the changes between them, which met our mark. The first figure is 42% in RPBE, 52% in BEEF-vdW and 23% in r²SCAN+rVV10. For the face's state against the deepest, beside the enthalpy of segregation, in 15 cases (C, S, Si and H), rev-vdW-DF2 was off by a mean 0.29 eV (23% of their mean size), and by 56% in the changes between them, which missed our mark. The first figure is 25% in RPBE, 25% in BEEF-vdW and 30% in r²SCAN+rVV10. Those on a lattice site were off by 0.70 eV (50%) and 0.75 eV (79%), against measurements that we had marked beforehand as weak.", "In random samples, the differences between a case's states and tops moved by a mean 0.01 eV (1% of their mean size) and at most 0.10 eV, in 174 cases, with two more k-points each way in rev-vdW-DF2. Lone atoms' formation energies then moved by a mean 0.01 eV (1% of their mean size) and at most 0.14 eV, in 171 cases. The Bader charges' grid wasn't tested.", "Our DFT code, a second code with its own datasets, differed on the energies between states and tops by a mean 0.02 eV (1% of their mean size) and at most 0.14 eV, in 122 cases, and in r²SCAN+rVV10 by a mean 0.02 eV (1% of their mean size) and at most 0.15 eV, in 122 cases. It didn't repeat the formation energies.", "On lattice sites, a larger slab moved those differences in rev-vdW-DF2 by a mean 0.11 eV (13% of their mean size) and at most 0.53 eV, in 18 cases, and the formation energies by a mean 0.09 eV (5% of their mean size) and at most 0.59 eV, in 20 cases.", "Between the atoms, a larger slab moved those differences in rev-vdW-DF2 by a mean 0.08 eV (4% of their mean size) and at most 0.37 eV, in 9 cases, and the formation energies by a mean 0.05 eV (4% of their mean size) and at most 0.20 eV, in 9 cases.", "With three times the starts, on the same potential, 1 of 119 states and 1 of 15 tops were new or over 0.05 eV lower."], "sites": [{"site_under_the_outermost_atoms_Å": 0.0, "the_guest_lies": "beside or over the vacancy, rather than in it", "formation_energy_eV": {"rev-vdW-DF2": -1.3, "RPBE": -1.05, "BEEF-vdW": -1.3, "r²SCAN+rVV10": -1.45, "range": "0.40 eV, 31% of their mean size", "signs": "agree"}, "energy_over_that_at_4.0_Å_eV": {"rev-vdW-DF2": -4.96, "RPBE": -5.1, "BEEF-vdW": -5.12, "r²SCAN+rVV10": -5.21, "range": "0.25 eV, 5% of their mean size", "signs": "agree"}, "in_rev-vdW-DF2": {"move_off_the_site_Å": 1.94, "height_over_the_clean_face's_outermost_atoms_Å": 1.04, "nearest_neighbours_Å": {"Mo": [2.09, 2.22]}, "bader_charge_e": -0.72, "largest_move_of_a_film_atom_Å": 0.12, "it_and_its_neighbours_Å": "F 0.00 0.00 1.04; Mo 1.53 0.96 -0.01; Mo -0.37 -1.34 -0.69"}}, {"site_under_the_outermost_atoms_Å": 0.7, "the_guest_lies": "beside or over the vacancy, rather than in it", "formation_energy_eV": {"rev-vdW-DF2": 0.06, "RPBE": 0.32, "BEEF-vdW": 0.06, "r²SCAN+rVV10": 0.05, "range": "0.27 eV, 220% of their mean size", "signs": "agree"}, "energy_over_that_at_4.0_Å_eV": {"rev-vdW-DF2": -3.6, "RPBE": -3.73, "BEEF-vdW": -3.76, "r²SCAN+rVV10": -3.71, "range": "0.16 eV, 4% of their mean size", "signs": "agree"}, "in_rev-vdW-DF2": {"move_off_the_site_Å": 1.79, "height_over_the_clean_face's_outermost_atoms_Å": 0.25, "nearest_neighbours_Å": {"Mo": [2.06, 2.21]}, "bader_charge_e": -0.72, "largest_move_of_a_film_atom_Å": 0.09, "it_and_its_neighbours_Å": "F 0.00 0.00 0.25; Mo 1.56 0.93 -0.73; Mo -0.24 -1.46 -1.39"}}, {"site_under_the_outermost_atoms_Å": 2.3, "the_guest_lies": "beside or over the vacancy, rather than in it", "formation_energy_eV": {"rev-vdW-DF2": 3.4, "RPBE": 3.87, "BEEF-vdW": 3.56, "r²SCAN+rVV10": 3.4, "range": "0.47 eV, 13% of their mean size", "signs": "agree"}, "energy_over_that_at_4.0_Å_eV": {"rev-vdW-DF2": -0.27, "RPBE": -0.18, "BEEF-vdW": -0.26, "r²SCAN+rVV10": -0.37, "range": "0.19 eV, 70% of their mean size", "signs": "agree"}, "in_rev-vdW-DF2": {"move_off_the_site_Å": 0.93, "height_over_the_clean_face's_outermost_atoms_Å": -3.14, "nearest_neighbours_Å": {"Mo": [2.2, 2.29, 2.29, 2.32, 2.42, 2.56]}, "bader_charge_e": -0.81, "largest_move_of_a_film_atom_Å": 1.05, "it_and_its_neighbours_Å": "F 0.00 0.00 -3.14; Mo 0.05 0.31 -0.96; Mo 1.39 -0.38 -4.91; Mo -1.45 -0.38 -4.87; Mo 0.45 2.12 -3.98; Mo 0.47 -2.38 -3.09; Mo 2.43 0.11 -2.34"}}, {"site_under_the_outermost_atoms_Å": 4.0, "the_guest_lies": "beside or over the vacancy, rather than in it", "formation_energy_eV": {"rev-vdW-DF2": 3.66, "RPBE": 4.05, "BEEF-vdW": 3.82, "r²SCAN+rVV10": 3.76, "range": "0.39 eV, 10% of their mean size", "signs": "agree"}, "in_rev-vdW-DF2": {"move_off_the_site_Å": 1.04, "height_over_the_clean_face's_outermost_atoms_Å": -4.52, "nearest_neighbours_Å": {"Mo": [2.21, 2.28, 2.29, 2.36, 2.44]}, "bader_charge_e": -0.78, "largest_move_of_a_film_atom_Å": 0.09, "it_and_its_neighbours_Å": "F 0.00 0.00 -4.52; Mo -1.30 1.32 -5.73; Mo -0.29 1.76 -3.09; Mo 1.52 1.25 -5.69; Mo -2.20 -0.68 -3.98; Mo -0.36 -1.21 -6.60"}}], "doubts": ["Some of these results are doubtful; see the notes after them."], "notes_on_the_results": {"doubts": ["The state at 0.0 Å isn't the lowest that was found. A structure with the guest over 2.4 Å from the site lies 0.09 eV lower, in rev-vdW-DF2 on the structures' mesh, and such structures weren't sought for themselves.", "The state at 0.7 Å isn't the lowest that was found. A structure with the guest over 2.4 Å from the site lies 0.69 eV lower, in rev-vdW-DF2 on the structures' mesh, and such structures weren't sought for themselves."]}, "run_times": ["rev-vdW-DF2 single points on a crystal at several volumes in VASP (1 atoms): 353 s on 16 vCPUs (AMD EPYC).", "RPBE single points on a crystal at several volumes in VASP (1 atoms): 25 s on 16 vCPUs (AMD EPYC).", "BEEF-vdW single points on a crystal at several volumes in VASP (1 atoms): 420 s on 16 vCPUs (AMD EPYC).", "r²SCAN+rVV10 single points on a crystal at several volumes in VASP (1 atoms): 94 s on 16 vCPUs (AMD EPYC).", "a search with the learned potential PET-MAD, 5 runs (39 atoms): 29 to 166 s each on 16 vCPUs (AMD EPYC, Intel Xeon).", "rev-vdW-DF2 relaxation of a slab in VASP, with the learned potential PET-MAD choosing the steps, 11 runs (39 atoms): 676 to 1,043 s each on 16 vCPUs (AMD EPYC).", "rev-vdW-DF2 single point on a slab in VASP, with Bader's charges by critic2, 8 runs (39 atoms): 439 to 855 s each on 16 vCPUs (AMD EPYC, Intel Xeon).", "RPBE, BEEF-vdW and r²SCAN+rVV10 single points on a slab in VASP, 5 runs (39 atoms): 1,687 to 3,189 s each on 16 vCPUs (AMD EPYC, Intel Xeon).", "rev-vdW-DF2 test for spin in VASP, 5 runs (39 atoms): 924 to 7,336 s each on 16 vCPUs (AMD EPYC, Intel Xeon).", "rev-vdW-DF2 relaxation of a molecule, and its single points in four functionals, in VASP, 2 runs (2 atoms): 132 to 278 s each on 16 vCPUs (AMD EPYC, Intel Xeon)."]}